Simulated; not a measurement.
{"formula": "NbWSi4", "space_group": "C2/m", "property": "orbital make-up of the electronic states", "method": {"name": "r²SCAN, with Löwdin's projections of the states", "program": "our DFT code", "known_error": "In our tests on 61 crystals, our DFT code and VASP agreed within 0.05 eV on a centre and 1 point on a share nine times in ten, but another choice of orbitals often changes a share by 10 to 60% of itself, and typically moves a centre by 0.1 eV, or by 0.3 for an early metal's d and 0.7 for a metal's p."}, "notes": ["Our DFT code projects the states on free atoms' orbitals, made orthogonal by Löwdin's method, and our own script averages over energy, so counts and shares are approximate.", "A shell's centre is the mean energy of the middle 80% of its filled states, over all its element's atoms, and its marks are the means around their 10% and 90% points. Its count includes its share of the bonds, so a formally empty shell has one too.", "Energies are from the Fermi level, and states are counted down to −17 eV. A shell may have gaps between its marks, so its centre is a mean and needn't be a level. Weight in a distant band can pull a mark far out, and the centre too.", "Densities of states are of both spins, and are converged to about 5%, except beside narrow peaks and in dips. Those at the Fermi level are averaged over about 0.1 eV, so beside a steep edge they take in its tail.", "The rest of the states lies in shells that aren't named, such as most elements' outer s, or in no orbital, as between the atoms. Most metals' empty p shells aren't projected on, so their neighbours' counts and shares take in part of that weight.", "These states are calculated without spin–orbit coupling, which would split W 5d."], "structure": {"cell": {"a": 8.613, "b": 3.239, "c": 6.495, "beta": 112.02}, "sites": [["Nb", "2a", 0, 0, 0], ["W", "2c", 0, 0, 0.5], ["Si", "4i", 0.3341, 0, 0.1719], ["Si", "4i", 0.3336, 0, 0.6631]], "relaxed_in": "r²SCAN", "starting_structure": "a calculated one from the Alexandria database"}, "values": {"filled_shells": {"Nb 4d": {"electrons_per_atom": 4.7, "centre_eV": -2.65, "lower_mark_eV": -7.5, "upper_mark_eV": -0.7}, "W 5d": {"electrons_per_atom": 5.4, "centre_eV": -2.92, "lower_mark_eV": -7.4, "upper_mark_eV": -1.0}, "Si 3p": {"electrons_per_atom": 2.7, "centre_eV": -4.23, "lower_mark_eV": -9.4, "upper_mark_eV": -1.4}}, "states_at_the_fermi_level_per_eV_per_atom": 0.25, "mean_states_per_eV_per_atom_in_ranges_from_the_fermi_level": {"−1.5 to 0 eV": 0.41, "−0.3 to 0 eV": 0.25, "0 to 0.3 eV": 0.24, "0 to 1.5 eV": 0.2}, "shares_at_the_fermi_level_percent": {"Nb 4d": 42, "W 5d": 32, "Si 3p": 20, "the rest": 6}, "states_at_the_fermi_level_per_eV_per_atom_of_its_element": {"Nb 4d": 0.62, "W 5d": 0.48, "Si 3p": 0.074}}, "ground_state": {"method": "r²SCAN", "program": "our DFT code", "energy_above_hull_meV_per_atom": 49, "magnetic_order": "none"}, "notes_on_the_results": {"notes": ["Within 1.5 eV of the Fermi level the density of states, per eV and atom and averaged over about 0.1 eV, is highest (0.98) at the lower end of that range. Within 1.5 eV of the Fermi level it is lowest (0.12) at +0.75 eV."]}, "run_times": {"this_property": ["Our DFT code, r²SCAN single point with density of states (6 atoms, 864 k-points, 5,324-point k-mesh for the density of states): 20 s on 16 vCPUs (AMD EPYC)."]}}